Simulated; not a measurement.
{"formula": "Sc3Pt4Ga4", "space_group": "Immm", "property": "orbital make-up of the electronic states", "method": {"name": "r²SCAN, with Löwdin's projections of the states", "program": "our DFT code", "known_error": "In our tests on 61 crystals, our DFT code and VASP agreed within 0.05 eV on a centre and 1 point on a share nine times in ten, but another choice of orbitals often changes a share by 10 to 60% of itself, and typically moves a centre by 0.1 eV, or by 0.3 for an early metal's d and 0.7 for a metal's p."}, "notes": ["Our DFT code projects the states on free atoms' orbitals, made orthogonal by Löwdin's method, and our own script averages over energy, so counts and shares are approximate.", "A shell's centre is the mean energy of the middle 80% of its filled states, over all its element's atoms, and its marks are the means around their 10% and 90% points. Its count includes its share of the bonds, so a formally empty shell has one too.", "Energies are from the Fermi level, and states are counted down to −12 eV, or −17 for Sc 3d, Ga 4s and Ga 4p. A shell may have gaps between its marks, so its centre is a mean and needn't be a level. Weight in a distant band can pull a mark far out, and the centre too.", "Densities of states are of both spins, and are converged to about 5%, except beside narrow peaks and in dips. Those at the Fermi level are averaged over about 0.1 eV, so beside a steep edge they take in its tail.", "The rest of the states lies in shells that aren't named, such as most elements' outer s, or in no orbital, as between the atoms. Most metals' empty p shells aren't projected on, so their neighbours' counts and shares take in part of that weight.", "The d shell of Sc is wide enough to take in part of the neighbours' states, so its weight in the filled states and at the Fermi level can be too high.", "These states are calculated without spin–orbit coupling, which would split Pt 5d."], "structure": {"cell": {"a": 3.611, "b": 7.374, "c": 14.453}, "sites": [["Sc", "2a", 0, 0, 0], ["Sc", "4j", 0.5, 0, 0.3858], ["Pt", "4h", 0, 0.1997, 0.5], ["Pt", "4i", 0, 0, 0.2282], ["Ga", "8l", 0, 0.2944, 0.3321]], "relaxed_in": "r²SCAN", "starting_structure": "a calculated one from the Alexandria database"}, "values": {"filled_shells": {"Sc 3d": {"electrons_per_atom": 1.7, "centre_eV": -2.53, "lower_mark_eV": -5.7, "upper_mark_eV": -0.2}, "Pt 5d": {"electrons_per_atom": 9.0, "centre_eV": -3.87, "lower_mark_eV": -5.3, "upper_mark_eV": -2.4}, "Ga 4s": {"electrons_per_atom": 1.2, "centre_eV": -6.92, "lower_mark_eV": -9.6, "upper_mark_eV": -1.9}, "Ga 4p": {"electrons_per_atom": 2.3, "centre_eV": -3.66, "lower_mark_eV": -7.5, "upper_mark_eV": -0.5}}, "states_at_the_fermi_level_per_eV_per_atom": 0.59, "mean_states_per_eV_per_atom_in_ranges_from_the_fermi_level": {"−1.5 to 0 eV": 0.43, "−0.3 to 0 eV": 0.48, "0 to 0.3 eV": 0.54, "0 to 1.5 eV": 0.5}, "shares_at_the_fermi_level_percent": {"Sc 3d": 43, "Ga 4p": 26, "Pt 5d": 12, "Ga 4s": 3, "the rest": 16}, "states_at_the_fermi_level_per_eV_per_atom_of_its_element": {"Sc 3d": 0.93, "Pt 5d": 0.19, "Ga 4s": 0.046, "Ga 4p": 0.43}}, "ground_state": {"method": "r²SCAN", "program": "our DFT code", "energy_above_hull_meV_per_atom": 93, "magnetic_order": "none"}, "notes_on_the_results": {"notes": ["Within 1.5 eV of the Fermi level the density of states, per eV and atom and averaged over about 0.1 eV, is highest (0.85) at the upper end of that range. Within 1.5 eV of the Fermi level it is lowest (0.35) at −1.20 eV."]}, "run_times": {"this_property": ["Our DFT code, r²SCAN single point with density of states (11 atoms, 10×10×10 k-mesh, 19×19×19 k-mesh for the density of states): 82 s on 16 vCPUs (AMD EPYC)."]}}